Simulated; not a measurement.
{"material": "amorphous SiO₂/largely crystalline HfO₂ with an oxide layer of 75% Sr and 25% Pr", "family": "dipole layers between amorphous silica and largely crystalline hafnia", "design": {"dopant": "Sr", "codopant": "Pr", "share": 25}, "added_cations_1e14_per_cm2": {"Pr": 1.81, "Sr": 5.44}, "method": "Learned potentials made this structure. NEP89 quenched the two films, and PET-MAD relaxed them, and then, with every mass set to 25 u, melted the middle of the stack at 5000 K, held it at 3200 K for 4.5 ps, cooled it to 1400 K in 9 ps and then to 100 K, and relaxed it. r²SCAN in our DFT code at 500 eV (PAW, Γ point, dipole correction) then relaxed it for up to 12 steps, towards 0.12 eV/Å. Atoms tagged 0 stayed where the potentials put them, and those tagged 2 moved as one body. The undoped stacks' and crystalline oxides' values were calculated beforehand in our DFT code, with the same PAW files. A threshold shift is the vacuum step of a blank, which is the same stack with a layer of HfO₂, less this stack's. The learned potential is poor for open 4f shells, so it melted La in place of Pr, and only the DFT relaxation tells the two apart. There Pr is trivalent, with its 4f electrons held in the core, so their levels are left out of the gap.", "check_against_measurements": "This method missed its check: for six elements, differences between mean shifts were 0.32 V off, where 0.25 was allowed and predicting no change gives 0.44. That supports a large change's direction, and not its size. The other quantities are unchecked. No measured shift was compared for Pr. Measured with Sr alone, in other stacks: the most negative of five caps of unknown dose (Kirsch et al., Applied Physics Letters, 2008), whose shifts were 0.25 to 0.6 V in size (Sivasubramani et al., VLSI Symposium 2007).", "limits": "There is no silicon channel, gate metal or fixed charge, and the layer was put at the interface by hand. The potentials have no explicit long-range electrostatics. PET-MAD's energies favour large dipoles more than r²SCAN's do, so it probably exaggerates differences between layers. The slab's free faces can set its gap. The melt's height is fixed by an assumed volume for each oxide, which the added thickness mostly repeats.", "note": "This is one small glass. Its step scatters from glass to glass by 0.6 to 1.2 V, depending on the layer, so only the mean of many is a prediction. A state's shares are as our DFT code divides it among the atoms, and another division would give other shares.", "caution": "Some of these results are doubtful; see the notes after them.", "zero_of_the_shifts": "The blank only adds HfO₂ to HfO₂, which should shift nothing, yet its vacuum step lies 0.26 ± 0.05 V from that of the stack with no layer, for an unknown cause. So the zero of these shifts is unsure by about that much, and those from the blank were mostly more negative than the measured ones.", "threshold_shift_of_all_cells_V": {"mean": -0.888, "standard_error": 0.077, "cells": 127, "mean_from_the_stack_with_no_layer": -0.621}, "r2SCAN": {"vacuum_step_hafnia_less_silica_eV": -0.912, "slab_gap_eV": 4.471, "highest_filled_state_shares": {"O": 0.95, "Si": 0.0, "Hf": 0.04, "Pr": 0.0, "Sr": 0.0}, "lowest_empty_state_shares": {"O": 0.41, "Si": 0.01, "Hf": 0.45, "Pr": 0.1, "Sr": 0.02}, "threshold_shift_V": -0.588, "largest_force_left_eV_per_angstrom": 0.099, "dopants": {"Pr": {"effective_coordination_number": 5.52, "oxygen_bond_angstrom": 2.45, "share_of_its_oxygens_on_Si": 0.45, "share_of_its_oxygens_on_Hf": 0.73}, "Sr": {"effective_coordination_number": 4.86, "oxygen_bond_angstrom": 2.505, "share_of_its_oxygens_on_Si": 0.86, "share_of_its_oxygens_on_Hf": 0.27}}, "Si_O_Si_bridges": 39, "oxygens_on_one_Si": 18, "O_O_bonds": 0}, "structure_from_the_learned_potentials": {"cell_angstrom": [10.5, 10.5, 29.0], "elements": "O Si O O O O Si O O O Si O O O Si O O Si O Si O Si O O O Si O Si Si O Si Si O O O O Si O O O O O Si O O O O O Si Si Si Si O O O O O O O O Si O O Si Si Si O O Si O Si O O Hf O Hf Hf Hf Hf O Hf O Hf Hf O O Hf O Hf O Hf O Hf O O Hf O O O Hf O Hf O O O O O O O O O O Hf O O O O O O O O O O O Hf Hf Hf O Hf O O Hf O O O O Hf O Hf O Hf O O O O Pr O Sr Sr Sr O O O O Pr O O Sr O Sr Sr", "tags": "01010000100110100100010101110100001000111101111011010101101111101001001111221122122112121211222211111221222112212122211112221221111212111222212111111111111111111", "positions_angstrom": [[2.121, 7.28, 5.196], [7.023, 8.391, 9.819], [10.264, 1.556, 7.931], [4.454, 4.57, 16.071], [2.691, 8.242, 7.686], [8.355, 8.876, 6.751], [4.831, 10.38, 6.08], [0.05, 10.174, 5.971], [3.636, 2.388, 11.607], [6.27, 8.581, 8.319], [0.687, 0.964, 6.708], [2.346, 8.715, 11.63], [1.604, 2.336, 9.686], [10.127, 7.461, 5.568], [1.962, 9.495, 12.992], [0.096, 8.623, 7.983], [5.405, 4.219, 6.346], [4.452, 5.376, 9.994], [1.073, 3.748, 7.536], [0.381, 2.865, 8.691], [3.674, 9.359, 5.502], [6.122, 3.453, 11.871], [3.021, 3.514, 5.673], [8.215, 7.364, 9.826], [0.8, 4.905, 5.212], [7.821, 2.71, 16.849], [5.555, 3.138, 13.385], [1.118, 1.954, 13.075], [0.868, 6.426, 5.78], [3.139, 4.377, 9.99], [1.425, 3.586, 5.961], [3.498, 0.993, 8.303], [4.831, 1.484, 5.606], [4.603, 10.494, 7.672], [7.34, 9.958, 10.562], [6.742, 6.724, 6.589], [9.913, 8.779, 6.521], [4.023, 2.496, 7.905], [3.719, 0.651, 9.844], [1.593, 6.185, 12.134], [7.034, 9.66, 13.355], [5.448, 4.76, 11.134], [6.857, 8.356, 6.833], [3.756, 6.758, 10.483], [9.673, 0.291, 15.369], [7.708, 3.689, 12.01], [9.216, 5.898, 13.894], [1.055, 6.288, 7.399], [2.292, 7.171, 11.111], [9.316, 6.58, 15.366], [1.317, 7.613, 8.289], [10.325, 9.385, 14.99], [0.813, 2.128, 5.558], [0.431, 9.155, 13.488], [2.126, 0.716, 7.45], [5.029, 0.0, 11.987], [1.431, 3.319, 12.078], [6.137, 9.443, 5.837], [5.994, 2.116, 10.845], [1.254, 7.201, 9.828], [4.606, 1.223, 11.051], [9.789, 3.589, 9.591], [8.156, 3.323, 15.433], [5.452, 5.758, 6.96], [6.366, 9.534, 11.915], [3.242, 7.932, 6.168], [4.287, 6.706, 6.353], [6.028, 8.109, 11.165], [4.372, 2.923, 6.362], [5.309, 5.519, 8.566], [2.449, 3.166, 10.808], [1.053, 9.25, 16.046], [7.796, 9.754, 20.234], [0.762, 6.002, 18.091], [2.591, 3.344, 21.783], [4.342, 4.758, 22.268], [4.163, 6.066, 17.48], [9.672, 3.246, 19.634], [4.341, 10.005, 22.282], [6.096, 5.87, 21.988], [5.952, 8.131, 19.682], [9.59, 3.34, 21.786], [0.841, 4.755, 22.268], [2.487, 8.474, 19.684], [6.032, 6.43, 18.26], [2.591, 0.618, 21.986], [9.573, 8.516, 19.662], [4.34, 8.631, 23.754], [4.367, 0.351, 18.284], [7.838, 3.382, 23.741], [6.265, 3.331, 19.72], [6.139, 9.511, 18.179], [9.592, 2.089, 23.37], [2.591, 8.592, 21.798], [4.338, 3.386, 23.739], [0.842, 10.003, 22.282], [3.257, 2.044, 18.054], [7.929, 6.271, 16.204], [2.41, 7.223, 17.389], [3.075, 8.834, 16.119], [8.001, 2.056, 20.022], [7.843, 4.756, 22.272], [0.841, 6.19, 23.799], [4.41, 4.153, 20.006], [4.342, 0.947, 23.799], [6.089, 3.345, 21.784], [6.089, 8.593, 21.799], [4.642, 7.545, 16.146], [5.742, 1.512, 19.156], [0.842, 0.945, 23.8], [0.844, 3.384, 23.739], [2.988, 9.042, 14.146], [2.592, 7.336, 23.378], [4.093, 7.224, 19.484], [7.847, 6.189, 23.802], [9.591, 0.612, 21.991], [6.094, 0.618, 21.988], [0.788, 9.745, 20.13], [0.899, 7.243, 19.698], [7.857, 4.628, 20.115], [4.298, 9.758, 20.114], [9.593, 5.868, 21.984], [9.59, 8.589, 21.797], [4.342, 6.191, 23.798], [7.993, 5.883, 18.315], [7.84, 10.003, 22.284], [6.092, 2.093, 23.369], [9.069, 2.105, 17.776], [2.505, 3.394, 19.511], [7.807, 7.29, 19.835], [9.539, 7.211, 18.082], [2.592, 2.094, 23.368], [9.265, 9.914, 18.19], [2.59, 5.87, 21.983], [6.959, 1.302, 16.694], [0.831, 2.143, 19.337], [7.646, 0.555, 18.705], [7.842, 0.944, 23.804], [9.593, 7.336, 23.378], [0.842, 8.631, 23.754], [6.093, 7.339, 23.379], [6.995, 3.798, 17.792], [7.837, 8.63, 23.755], [2.472, 4.775, 18.061], [0.852, 4.558, 20.135], [0.583, 0.646, 17.539], [1.741, 2.536, 14.499], [6.876, 5.014, 14.392], [8.635, 1.764, 10.645], [9.462, 5.738, 10.968], [2.642, 9.733, 18.076], [9.203, 8.224, 15.24], [4.278, 0.042, 16.244], [0.232, 6.09, 16.024], [4.014, 2.525, 15.388], [9.686, 4.638, 18.158], [1.991, 0.609, 12.723], [1.053, 4.98, 14.031], [10.066, 1.727, 12.765], [8.081, 1.416, 14.012], [6.717, 8.954, 15.799]]}, "structure_after_r2SCAN": {"cell_angstrom": [10.5, 10.5, 29.0], "elements": "O Si O O O O Si O O O Si O O O Si O O Si O Si O Si O O O Si O Si Si O Si Si O O O O Si O O O O O Si O O O O O Si Si Si Si O O O O O O O O Si O O Si Si Si O O Si O Si O O Hf O Hf Hf Hf Hf O Hf O Hf Hf O O Hf O Hf O Hf O Hf O O Hf O O O Hf O Hf O O O O O O O O O O Hf O O O O O O O O O O O Hf Hf Hf O Hf O O Hf O O O O Hf O Hf O Hf O O O O Pr O Sr Sr Sr O O O O Pr O O Sr O Sr Sr", "tags": "01010000100110100100010101110100001000111101111011010101101111101001001111221122122112121211222211111221222112212122211112221221111212111222212111111111111111111", "positions_angstrom": [[2.121, 7.28, 5.196], [7.008, 8.442, 9.808], [10.264, 1.556, 7.931], [4.53, 4.894, 15.72], [2.691, 8.242, 7.686], [8.355, 8.876, 6.751], [4.831, 10.38, 6.08], [0.05, 10.174, 5.971], [3.655, 2.558, 11.53], [6.27, 8.581, 8.319], [0.687, 0.964, 6.708], [2.343, 8.948, 11.279], [1.626, 2.384, 9.66], [10.127, 7.461, 5.568], [1.944, 9.724, 12.636], [0.096, 8.623, 7.983], [5.405, 4.219, 6.346], [4.43, 5.485, 9.954], [1.073, 3.748, 7.536], [0.381, 2.865, 8.691], [3.674, 9.359, 5.502], [6.13, 3.548, 11.721], [3.021, 3.514, 5.673], [8.189, 7.414, 9.812], [0.8, 4.905, 5.212], [7.877, 3.131, 16.426], [5.626, 3.203, 13.244], [1.034, 2.115, 12.886], [0.868, 6.426, 5.78], [3.101, 4.519, 9.913], [1.425, 3.586, 5.961], [3.498, 0.993, 8.303], [4.831, 1.484, 5.606], [4.603, 10.494, 7.672], [7.295, 10.041, 10.434], [6.742, 6.724, 6.589], [9.913, 8.779, 6.521], [4.023, 2.496, 7.905], [3.687, 0.692, 9.846], [1.95, 6.441, 12.242], [7.104, 9.863, 13.208], [5.398, 4.889, 11.128], [6.857, 8.356, 6.833], [3.82, 6.924, 10.33], [9.719, 0.593, 14.988], [7.711, 3.774, 11.769], [9.216, 6.151, 13.494], [1.055, 6.288, 7.399], [2.385, 7.335, 11.024], [9.312, 6.878, 14.935], [1.317, 7.613, 8.289], [10.327, 9.668, 14.601], [0.813, 2.128, 5.558], [0.411, 9.399, 13.1], [2.126, 0.716, 7.45], [5.039, 0.154, 11.946], [1.419, 3.521, 11.967], [6.137, 9.443, 5.837], [5.958, 2.224, 10.688], [1.264, 7.153, 9.818], [4.584, 1.35, 10.995], [9.775, 3.606, 9.537], [8.255, 3.743, 15.023], [5.452, 5.758, 6.96], [6.364, 9.682, 11.822], [3.242, 7.932, 6.168], [4.287, 6.706, 6.353], [6.023, 8.216, 11.169], [4.372, 2.923, 6.362], [5.309, 5.519, 8.566], [2.445, 3.298, 10.728], [1.063, 9.534, 15.648], [7.782, 10.137, 19.762], [0.753, 6.366, 17.719], [2.594, 3.73, 21.308], [4.344, 5.144, 21.794], [4.17, 6.376, 17.096], [9.687, 3.6, 19.175], [4.343, 10.392, 21.808], [6.098, 6.256, 21.514], [5.968, 8.507, 19.247], [9.592, 3.726, 21.312], [0.843, 5.142, 21.794], [2.48, 8.814, 19.21], [6.051, 6.84, 17.802], [2.593, 1.004, 21.512], [9.577, 8.908, 19.208], [4.342, 9.018, 23.28], [4.381, 0.691, 17.854], [7.84, 3.769, 23.267], [6.266, 3.701, 19.257], [6.139, 9.89, 17.727], [9.594, 2.476, 22.896], [2.593, 8.978, 21.324], [4.34, 3.772, 23.265], [0.845, 10.39, 21.808], [3.261, 2.393, 17.547], [7.918, 6.622, 15.784], [2.42, 7.6, 17.093], [3.084, 9.148, 15.725], [7.995, 2.432, 19.556], [7.846, 5.142, 21.798], [0.843, 6.576, 23.325], [4.41, 4.548, 19.484], [4.344, 1.333, 23.324], [6.091, 3.732, 21.31], [6.091, 8.98, 21.324], [4.605, 7.816, 15.722], [5.734, 1.903, 18.677], [0.844, 1.332, 23.326], [0.846, 3.771, 23.265], [2.99, 9.289, 13.767], [2.594, 7.723, 22.904], [4.121, 7.584, 19.102], [7.849, 6.576, 23.328], [9.593, 0.999, 21.517], [6.096, 1.004, 21.514], [0.798, 10.125, 19.647], [0.875, 7.614, 19.314], [7.858, 5.002, 19.664], [4.297, 10.136, 19.654], [9.595, 6.254, 21.51], [9.592, 8.976, 21.323], [4.344, 6.577, 23.324], [7.999, 6.258, 17.911], [7.842, 10.39, 21.81], [6.094, 2.48, 22.895], [9.111, 2.486, 17.332], [2.505, 3.753, 19.023], [7.81, 7.667, 19.413], [9.54, 7.583, 17.661], [2.594, 2.481, 22.894], [9.263, 10.292, 17.733], [2.592, 6.256, 21.509], [6.984, 1.746, 16.25], [0.85, 2.519, 18.866], [7.658, 0.938, 18.235], [7.844, 1.331, 23.33], [9.595, 7.722, 22.904], [0.844, 9.018, 23.28], [6.096, 7.725, 22.905], [7.033, 4.205, 17.354], [7.839, 9.016, 23.281], [2.435, 5.1, 17.557], [0.87, 4.943, 19.647], [0.601, 0.994, 17.052], [1.643, 2.61, 14.35], [6.657, 5.328, 14.19], [8.588, 1.763, 10.445], [9.307, 5.692, 10.937], [2.637, 10.117, 17.631], [9.204, 8.517, 14.827], [4.285, 0.376, 15.812], [0.211, 6.436, 15.65], [3.981, 2.739, 15.096], [9.677, 5.006, 17.726], [1.947, 0.842, 12.408], [1.072, 5.13, 13.888], [10.006, 1.909, 12.495], [7.989, 1.716, 13.777], [6.783, 9.059, 15.5]]}, "notes_on_the_results": {"known_limit": "Where our DFT code holds a lanthanide's 4f shell in the core, it uses pslibrary's PAW files with an added f projector. That projector was set by agreement with VASP, so a repeat in VASP isn't wholly independent. "}, "run_times": ["melt and quench of 2 cells with the learned potential PET-MAD, 64 runs (161 atoms): 2,069 to 5,123 s each on 4 vCPUs (AMD EPYC, Intel Xeon).", "r²SCAN relaxation in our DFT code, 127 runs (161 atoms): 134 to 1,292 s each on 16 vCPUs (AMD EPYC, Intel Xeon).", "HSE06 single point in our DFT code, 4 runs (161 atoms): 418 to 782 s each on 16 vCPUs (AMD EPYC, Intel Xeon)."]}